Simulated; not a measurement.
{"formula": "NaCmSiO4", "space_group": "Pnma", "property": "relaxed structure and formation energy", "method": {"name": "r²SCAN", "program": "dft", "known_error": "On compounds of Pa to Cm in our tests, with or without rVV10, it missed over 50 measured formation enthalpies by 0.07 to 0.08 eV per atom and 147 volumes by 2.2% on average."}, "notes": ["DFT took every step of the relaxation. No distortion of lower symmetry was looked for, except any that an order of spins or orbitals brings, so the crystal may be unstable against one.", "The values with spin–orbit coupling rest on a further run, with no atom moved and the spins started along c. All the others leave it out. With Pa to Cm we haven't tested the coupling's effect on the formation energy against measurement, and it can differ much between functionals and between programs.", "The hull is built from a list of measured and predicted phases of these elements, in the same method. Most of those were relaxed by a learned potential and then loosely by DFT, which in a few left the potential's cell as it was.", "In our tests the cohesive energies of Th to Cm missed by up to 1 eV per atom.", "The density takes Cm's mass number as 247.", "A label such as O1 counts that element's sites, in the structure's order.", "Nearly all the compounds of Cm from which the hull is built are copies of like elements' compounds, so a missing competing phase is likelier than usual.", "Curium has no stable isotope, so this crystal is radioactive.", "The gap in r²SCAN is typically 20 to 30% too narrow, by our tests.", "With spin–orbit coupling a gap in r²SCAN is usually too narrow, so it needn't be nearer the real one than the gap without.", "r²SCAN can choose the wrong magnetic order, or give one to a crystal that really has none."], "values": {"formation_energy_eV_per_atom": -3.075, "energy_above_hull_meV_per_atom": 6, "cohesive_energy_eV_per_atom": 6.06, "band_gap_eV": 3.53, "gap_is_direct": false, "least_direct_gap_eV": 3.67, "density_g_per_cm3": 6.15, "volume_Å3_per_atom": 13.96, "magnetic_order": "antiferromagnetic", "kind_of_order_is_decided_in_this_method": true, "net_moment_μB_per_formula_unit": 0.0, "formation_energy_with_spin_orbit_eV_per_atom": -3.064, "band_gap_with_spin_orbit_eV": 3.01, "dimensions_of_bonding": 3, "is_polar": false, "nearest_neighbours_Å": {"Si–O": 1.61, "Cm–O": 2.29, "Na–O": 2.37}, "neighbours": {"Na": "6 O (2 at 2.37, 2 at 2.46 and 2 at 2.47 Å)", "Cm": "6 O at 2.29 to 2.41 Å", "Si": "4 O (1 at 1.61, 1 at 1.62 and 2 at 1.66 Å) [SiO₄ tetrahedron, angles 100 to 115°]", "O1": "1 Si at 1.62 Å, 1 Cm at 2.29 Å and 2 Na at 2.37 Å", "O2": "1 Si at 1.61 Å, 1 Cm at 2.38 Å and 2 Na at 2.46 Å", "O3": "1 Si at 1.66 Å, 2 Cm at 2.34 and 2.41 Å and 1 Na at 2.47 Å"}, "shortest_distances_of_other_pairs_Å": {"Na–Si": 2.99, "Cm–Si": 3.1, "Na–Na": 3.31, "Na–Cm": 3.62}, "lowest_mixture_of_other_formulas": [{"formula": "NaCm9Si6O26", "space_group": "P3", "share_of_atoms": 0.545, "formation_energy_eV_per_atom": -3.379, "structure_is_by_analogy": true}, {"formula": "Na2SiO3", "space_group": "Cmc2_1", "share_of_atoms": 0.39, "formation_energy_eV_per_atom": -2.555, "structure_is_from": "the Materials Project"}, {"formula": "Cm2O3", "space_group": "Ia-3", "share_of_atoms": 0.065, "formation_energy_eV_per_atom": -3.499, "structure_is_by_analogy": true}], "energy_above_that_mixture_meV_per_atom": -9}, "structure": {"cell": {"a": 11.397, "b": 6.615, "c": 5.184}, "sites": [["Na", "4a", 0, 0, 0], ["Cm", "4c", 0.2179, 0.25, 0.4912], ["Si", "4c", 0.4032, 0.25, 0.9298], ["O", "4c", 0.0363, 0.25, 0.682], ["O", "4c", 0.393, 0.25, 0.2401], ["O", "8d", 0.1672, 0.557, 0.2952]], "relaxed_in": "r²SCAN", "before_relaxation": {"source": "a guess, made by putting other elements into another crystal's structure, with its cell estimated from like compounds, by learned potentials and a fit to DFT's volumes", "space_group": "Pnma", "cell": {"a": 11.415, "b": 6.604, "c": 5.185}, "sites": [["Na", "4a", 0, 0, 0], ["Cm", "4c", 0.2183, 0.25, 0.494], ["Si", "4c", 0.4025, 0.25, 0.9309], ["O", "4c", 0.0356, 0.25, 0.6774], ["O", "4c", 0.3903, 0.25, 0.2376], ["O", "8d", 0.1674, 0.5565, 0.2964]]}}, "notes_on_the_results": {"notes": ["Through its 6 O, Na shares edges with 2 Na, 2 Cm and 2 Si, and corners with 4 Cm and 2 Si. Through its 6 O, Cm shares edges with 2 Na and 1 Si, and corners with 4 Na, 4 Cm (Cm–O–Cm 127°) and 4 Si. Through its 4 O, Si shares edges with 2 Na and 1 Cm, and corners with 2 Na and 4 Cm.", "The formation energy is relative to bcc Na, antiferromagnetic distorted double hcp Cm, diamond Si and O₂ molecules.", "The crystal lies 6 meV per atom above another structure of this formula, one built by analogy with a form of NaNdSiO₄, in space group Pna2_1. That structure has a formation energy of −3.080 eV per atom and 12.6 Å³ per atom, and is listed with 84 atoms in its primitive cell. On its own mesh of k-points, that structure's gap is 4.2 eV in r²SCAN (a full calculation may find another magnetic order, and a gap that differs by about 1 eV).", "The relaxed crystal is itself among the listed phases, one built by analogy with a form of NaYSiO₄.", "The band gap is indirect, from the zone-boundary point k = (0, 0.5, 0.5) to Γ. The least direct gap lies at Γ. Here k is in the reciprocal axes of the conventional cell."]}, "run_times": {"relaxation_and_ground_state": ["r²SCAN single point, 8 runs (28 atoms, spin-polarised): from 61 s (30 k-points, light settings) to 1.9 min (24 k-points) on 4 vCPUs (Intel Xeon), summing to 12 min.", "r²SCAN single point, 13 runs (spin-polarised): from 11 s (56 atoms, 12 k-points, light settings) to 2.3 min (28 atoms, 108 k-points) on 16 vCPUs, summing to 10 min.", "r²SCAN relaxation (28 atoms, 24 k-points, spin-polarised, 7 steps): 1.7 min on 16 vCPUs (Intel Xeon).", "r²SCAN single point with band energies, 4 runs (28 atoms, spin-polarised): from 40 s (18 k-points, bands at 13 k-points) to 2.8 min (108 k-points, bands at 64 k-points) on 16 vCPUs (Intel Xeon), summing to 6.9 min.", "r²SCAN+SOC single point with band energies, 2 runs (28 atoms, 18 k-points): 96 s (bands at 13 k-points) and 15 min (with a search for the band edges over many further k-points) on 16 vCPUs (AMD EPYC).", "Together these used 10 vCPU-hours."]}}